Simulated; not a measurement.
{"formula": "AgNiCo2F8", "space_group": "Cmmm", "property": "magnetic ground state among collinear orders", "method": {"name": "r²SCAN+U (U = 2.4 eV on Ni and 2.3 eV on Co)", "program": "dft", "known_error": "On oxides and halides with a U in our tests, it told rightly whether a magnet has a net moment or is an antiferromagnet in 158 of 184, missed measured ordered moments by 0.3 μB on average, and gave an order to 10 of 11 that really have none. Its competing phases and elements may have used any of our builds. Put on one zero, their energies agreed within 0.13 meV per atom in nine of ten, but about one magnetic run in fifty ended in another state."}, "notes": ["The moments are spins alone, and a site's is that within a sphere whose radius is about 0.4 of its atom's shortest bond.", "A label such as F1 counts that element's sites, in the structure's order."], "caution": "Some of these results are doubtful; see the notes after them.", "structure": {"cell": {"a": 6.673, "b": 6.644, "c": 6.595}, "sites": [["Ag", "2a", 0, 0, 0], ["Ni", "2d", 0, 0, 0.5], ["Co", "4l", 0, 0.5, 0.2599], ["F", "4i", 0, 0.3156, 0], ["F", "4j", 0, 0.3023, 0.5], ["F", "8o", 0.2044, 0, 0.2767]], "relaxed_in": "r²SCAN+U (U = 2.4 eV on Ni and 2.3 eV on Co)", "starting_structure": "a calculated one from the Alexandria database"}, "values": {"magnetic_order": "antiferromagnetic", "kind_of_order_is_decided_in_this_method": false, "net_moment_μB_per_formula_unit": 0.0, "site_moments_μB": {"Ag": [0.52, -0.52], "Ni": [1.77, -1.77], "Co": [2.64, -2.64], "F1": [0.05, -0.05], "F3": [0.09, -0.09]}, "list_of_orders": [{"order": "the ground state's order (spins opposed in none of the Co–Co pairs at 3.17 Å, none of the Ag–Ni pairs at 3.31 Å, half of the Co–Ni pairs at 3.68 Å and all of the Ag–Ag pairs at 4.70 Å)", "energy_meV_per_magnetic_atom": -15.0}, {"order": "spins opposed in all of the Co–Co pairs at 3.17 Å, none of the Ag–Ni pairs at 3.31 Å, half of the Co–Ni pairs at 3.68 Å and half of the Ag–Ag pairs at 4.70 Å", "energy_meV_per_magnetic_atom": -13.4}, {"order": "Ag and Ni opposed to Co (spins opposed in none of the Co–Co pairs at 3.17 Å, none of the Ag–Ni pairs at 3.31 Å, all of the Co–Ni pairs at 3.68 Å and none of the Ag–Ag pairs at 4.70 Å)", "energy_meV_per_magnetic_atom": -12.8}, {"order": "Ag and Co opposed to Ni (spins opposed in none of the Co–Co pairs at 3.17 Å, all of the Ag–Ni pairs at 3.31 Å, all of the Co–Ni pairs at 3.68 Å and none of the Ag–Ag pairs at 4.70 Å)", "energy_meV_per_magnetic_atom": -10.7}, {"order": "parallel spins", "energy_meV_per_magnetic_atom": 0}, {"order": "Ag opposed to Ni and Co (spins opposed in none of the Co–Co pairs at 3.17 Å, all of the Ag–Ni pairs at 3.31 Å, none of the Co–Ni pairs at 3.68 Å and none of the Ag–Ag pairs at 4.70 Å)", "energy_meV_per_magnetic_atom": 0.3}]}, "ground_state": {"method": "r²SCAN+U", "program": "dft", "energy_above_hull_meV_per_atom": 28}, "notes_on_the_results": {"notes": ["By their coarse meshes of k-points, the list's energies can be several meV off.", "In a separate calculation of its elastic constants at 0 K, a strain lowered the structure's energy, so it came out mechanically unstable. These values are for it undistorted.", "The magnetic order is undecided, since the lowest states are too close to rank with confidence. One of them has a net moment of 3.0 μB per formula unit, and the values are for another. Spins are parallel out to 3.43 Å, and opposed in half of the Co–Ni pairs at 3.69 Å and in half of the Ag–Co pairs at 3.74 Å. The spins form alternating (010) layers, 3.3 Å apart.", "This is the lowest state found from 17 collinear starts. The list's distances and energies, per Ag or Ni or Co atom, are from rougher runs with fewer k-points, on the structure relaxed from parallel spins. With the two compared states relaxed and with the full k-points, this state lies 15.4 meV per Ag or Ni or Co atom below parallel spins. The list leaves out further states, from −12.3 up.", "The electrons with a U may settle in several states, and this is the lowest that a search found in this cell.", "The crystal has moments on Ag, which has no U, and in our tests on such compounds so narrow a gap in r²SCAN+U was typically a seventh of HSE06's."]}}